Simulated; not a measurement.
{"formula": "Ga2S3", "space_group": "Imm2", "property": "point defect", "of": {"defect": "Sn on Ga's site"}, "method": {"name": "HSE06 supercell at one k-point, with the atoms held where r²SCAN left them after a search in PBEsol, and corrected for its size", "program": "VASP 6.6.1, with our DFT code for the band gap and the permittivities, and pydefect 0.10.1 for the correction"}, "notes": ["Charges from +1 to −1 were calculated, in a supercell of 50 atoms whose images lie 11.1 Å apart. There, at one mean-value k-point, away from Γ, VASP relaxed nine defect structures with PBEsol, and then, with r²SCAN, the best at each charge that the defect held. A relaxation stops, often at its first step in the second functional, once it is predicted to gain under 4 meV more in the first or 8 meV in the second, and that gain is counted. One that runs out of steps may have up to 50 meV left. The size correction (after Kumagai and Oba) uses a static permittivity of 7.8 to 11.1 by axis.", "Only the nearest neighbours are listed, so longer bonds may be left out.", "The remaining notes are on the crystal's structure and ground state.", "The gap in r²SCAN is typically 20 to 30% too narrow, by our tests."], "caution": "Some of these results are doubtful; see the notes after them.", "values": {"host_band_gap_eV": 2.58, "stable_charges": [1, -1], "further_charges_may_be_stable": true, "transition_levels": [{"charges": "+1/-1", "above_valence_band_eV": 1.52, "below_conduction_band_eV": 1.07}]}, "structure": {"cell": {"a": 3.677, "b": 11.139, "c": 5.365}, "sites": [["Ga", "4d", 0, 0.1592, 0], ["S", "2a", 0, 0, 0.2434], ["S", "4d", 0, 0.3337, 0.236]], "relaxed_in": "r²SCAN", "starting_structure": "a calculated one from the Alexandria database"}, "ground_state": {"method": "r²SCAN", "program": "our DFT code", "energy_above_hull_meV_per_atom": 0, "magnetic_order": "none"}, "notes_on_the_results": {"notes": ["VASP then ran HSE06 on three of the defect's structures and on the perfect cell, with the atoms held. Those are the states that were stable in r²SCAN or might become so, and the hybrid hasn't tested any other charge. The valence-band top is the perfect cell's highest level, moved by r²SCAN's step from its k-point to the true top, and the gap of 2.6 eV is HSE06's by our DFT code.", "As the Fermi level rises through the gap, the defect's charge goes from +1 to −1. (+1/−1) lies 1.52 eV above the valence-band top and 1.07 eV below the conduction-band bottom. It takes more than one electron at once, but there the charge 0 lies 0.05 eV higher, so near that a negative U isn't shown.", "Counting from the valence-band top, the study from r²SCAN's energies, in the same gap, has (+1/0) at 1.45 eV; (0/−1) at 1.47 eV.", "At a charge of +1, it has 4 S at 2.34 to 2.44 Å, where Ga had 4 S at 2.20 to 2.32 Å. At a charge of −1, it has 4 S at 2.51 to 2.87 Å, where Ga had 4 S at 2.20 to 2.32 Å, and lies 0.8 Å off the site, and one S atom has moved 0.7 Å away from the defect's site.", "HSE06 often makes so wide a gap too narrow, by a few tenths of an eV or, in the widest, by over 2 eV, so levels may lie further from one edge or both than is given, and one just inside the true gap may be missed.", "Another form of this crystal is 3 meV per atom lower, so this one may be unstable to a distortion that this supercell can't hold."], "on_the_method": {"known_error": "Twenty donors' levels were 0.13 eV from measured ones on average, but the eight deeper than 0.1 eV were 0.3 off and the worst 1.2."}}, "run_times": {"this_property": ["Our DFT code, r²SCAN single point (5 atoms, 72 k-points): 5 s on 4 vCPUs (AMD EPYC).", "Our DFT code, HSE06 single point with band energies (5 atoms, 72 k-points, bands at 2 k-points): 21 s on 16 vCPUs (AMD EPYC).", "Our DFT code, r²SCAN single point with band energies (5 atoms, 243 k-points, bands at 4 k-points): 7 s on 4 vCPUs (AMD EPYC).", "Our DFT code, r²SCAN DFPT Γ-point phonons, permittivity and Born charges with their ground state (5 atoms, 128 k-points, further k-points of its own for the field's response): 19 s on 16 vCPUs (AMD EPYC).", "pydefect, finite-size charge corrections, 10 runs: 2 to 3 s each on 4 vCPUs (AMD EPYC), summing to 22 s.", "Its runs, timed or not, include those on the perfect crystal, and the semilocal search for the defect's structures."]}}